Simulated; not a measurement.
{"formula": "GaAs", "space_group": "F-43m", "property": "point defect", "of": {"defect": "As vacancy"}, "method": {"name": "HSE06 supercell at one k-point, with the atoms relaxed from where r²SCAN left them after a search in PBEsol, and corrected for its size, with r²SCAN's changes of energy in a larger supercell of 128 atoms", "program": "VASP 6.6.1, with our DFT code for the band gap and the permittivities, our DFT code for the step to the valence-band top, and pydefect 0.10.1 for the correction", "known_error": "Seven anion vacancies' levels were 0.5 eV from measured ones on average; those tests had no larger supercell and no relaxation in the hybrid. Any check of this hybrid's levels against measurement, here or in the notes, used r²SCAN's step from the supercell's highest filled level to the valence-band top. None was repeated with the hybrid's own step, which is used here. That step is calculated in our DFT code, and is taken to be the same in VASP."}, "caution": "Some of these results are doubtful; see the notes after them.", "structure": {"cell": {"a": 5.666}, "sites": [["Ga", "4a", 0, 0, 0], ["As", "4c", 0.25, 0.25, 0.25]], "relaxed_in": "r²SCAN", "starting_structure": "a measured one from the Crystallography Open Database"}, "values": {"host_band_gap_eV": 1.35, "stable_charges": [1, 0, -1, -3], "transition_levels": [{"charges": "+1/0", "above_valence_band_eV": 0.84, "below_conduction_band_eV": 0.51}, {"charges": "0/-1", "above_valence_band_eV": 0.99, "below_conduction_band_eV": 0.36}, {"charges": "-1/-3", "above_valence_band_eV": 1.1, "below_conduction_band_eV": 0.25}]}, "ground_state": {"method": "r²SCAN", "program": "our DFT code", "energy_above_hull_meV_per_atom": 0, "magnetic_order": "none"}, "notes_on_the_results": {"notes": ["Charges from +3 to −3 were calculated, in a supercell of 54 atoms whose images lie 12.0 Å apart. There, at one mean-value k-point, away from Γ, VASP relaxed 21 defect structures with PBEsol, and then, with r²SCAN, the best at each charge that the defect held. A relaxation stops, often at its first step in the second functional, once it is predicted to gain under 4 meV more in the first or 8 meV in the second, and that gain is counted. One that runs out of steps may have up to 50 meV left. The size correction (after Kumagai and Oba) uses a static permittivity of 13.6.", "VASP then relaxed the perfect cell and six of the defect's structures in HSE06, on the same lattice. The perfect cell's atoms hardly moved. The valence-band top is the perfect cell's highest level, moved by HSE06's own step from its k-point to the true top, and the gap of 1.4 eV is HSE06's by our DFT code. The step from the perfect cell's highest filled level to the valence-band top is 0.21 eV, by two HSE06 runs in our DFT code on r²SCAN's structures: the perfect supercell at its one k-point, and the crystal's own cell on a k-mesh. Having only one k-point shifts that level, usually downwards through the exact exchange, and counting the step from it cancels that error.", "With r²SCAN, VASP also relaxed the states that are stable or nearly so in a larger supercell, of 128 atoms whose images lie 16.0 Å apart, and corrected them likewise. That changed their energies by +0.06 eV at +1, +0.03 eV at 0, +0.30 eV at −1, +0.41 eV at −2 and +0.50 eV at −3. HSE06 wasn't run in that cell, and its energies at those charges are given the same changes.", "As the Fermi level rises through the gap, the defect's charge goes from +1 to 0, then −1, then −3. (+1/0) lies 0.84 eV above the valence-band top and 0.51 eV below the conduction-band bottom. (0/−1) lies 0.99 eV above the valence-band top and 0.36 eV below the conduction-band bottom. (−1/−3) lies 1.10 eV above the valence-band top and 0.25 eV below the conduction-band bottom. It takes more than one electron at once (negative U), and there the charge −2 lies 0.12 eV higher.", "Counting from the valence-band top, the study from r²SCAN's energies, in the same gap, has (+1/0) at 0.73 eV; (0/−1) at 0.90 eV; (−1/−3) at 0.97 eV.", "At a charge of +1, its 4 nearest Ga (at first 2.45 Å away) move by up to 0.4 Å outwards and 0.3 Å inwards. At a charge of 0, with one unpaired electron and 54% of the atoms' spin on two Ga, its 4 nearest Ga (at first 2.45 Å away) move by up to 0.1 Å outwards and 0.3 Å inwards. At a charge of −1, one Ga atom nearby moves 1.0 Å towards the site, and then has 3 As at 2.59 to 2.83 Å and 2 Ga at 2.72 to 2.76 Å. At a charge of −3, one Ga atom nearby moves 2.6 Å, into the empty site, and then has 3 Ga at 2.40 Å.", "The defect's own relaxation in HSE06 gained 0.01 eV at +1, 0.12 eV at 0, 0.00 eV at −1, 0.01 eV at −2 and 0.01 eV at −3.", "No figures are given for its capture of a hole at a charge of 0, since the runs don't settle how much energy the atoms then give to phonons.", "That near the conduction-band bottom, and at so high a charge, (−1/−3) may not lie in the gap at all, given the error of the correction for the cell's size.", "At a charge of −3 it has in effect become Ga on As's site beside a vacancy of Ga. No barrier to that change was calculated, so a plain vacancy may persist, with other levels. Only the nearest neighbours are listed, so longer bonds may be left out.", "The charge 0 is stable by only 0.08 eV, which is within this method's error, so it may not be stable at all.", "The remaining notes are on the crystal's structure and ground state.", "At its size, the gap in r²SCAN is typically 20 to 40% too narrow, by our tests, and can be under half the real one."]}, "run_times": {"this_property": ["Our DFT code, r²SCAN single point (2 atoms, 6×6×6 k-mesh): 3 s on 4 vCPUs (AMD EPYC).", "Our DFT code, HSE06 single point with band energies (2 atoms, 7×7×7 k-mesh, bands at 1 k-point): 8 s on 16 vCPUs (AMD EPYC).", "Our DFT code, r²SCAN single point with band energies (2 atoms, 7×7×7 k-mesh, bands at 4 k-points): 4 s on 4 vCPUs (AMD EPYC).", "Our DFT code, r²SCAN DFPT Γ-point phonons, permittivity and Born charges with their ground state (2 atoms, 8×8×8 k-mesh, 8×8×8 k-mesh for the density and further k-points of its own for the field's response): 16 s on 4 vCPUs (Intel Xeon).", "pydefect, finite-size charge corrections, 36 runs: 1 to 4 s each on 4 vCPUs, summing to 77 s.", "Our DFT code, HSE06 single point of the perfect supercell for the step to the valence-band top (54 atoms, 1 k-point): 38 s on 16 vCPUs (Intel Xeon).", "Our DFT code, HSE06 single point with band edges for the step to the valence-band top (2 atoms, 576 k-points): 17 s on 16 vCPUs (Intel Xeon).", "Its runs, timed or not, include those on the perfect crystal, and the semilocal search for the defect's structures."]}}